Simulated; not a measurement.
{"formula": "PbSb2Te4", "space_group": "R-3m", "property": "electronic permittivity and Born charges", "method": {"name": "HSE06 perturbation theory, with the ions held, on the structure from r²SCAN+rVV10", "program": "dft", "known_error": "In our tests of HSE06 on 19 crystals without moments, the electronic permittivity was typically 2% from the measured one, and at worst 35% too low."}, "notes": ["The structure's stability wasn't tested in HSE06.", "The remaining notes are on the crystal's structure and ground state.", "Without spin–orbit coupling, the gap in r²SCAN+rVV10 of a compound of Pb, Bi or Po can be far wider than the real one, as it is in PbTe and Bi₂Te₃.", "With spin–orbit coupling a gap in r²SCAN+rVV10 is usually too narrow, so it needn't be nearer the real one than the gap without."], "caution": "Some of these results are doubtful; see the notes after them.", "values": {"electronic_permittivity": null, "refractive_index": null, "principal_refractive_indices": null, "birefringence": null, "reflectance_below_the_gap": null, "electronic_polarisability_Å3_per_formula_unit": null, "electronic_permittivity_tensor": null, "born_charges_e": null}, "structure": {"cell": {"a": 4.363, "c": 42.3}, "sites": [["Pb", "3a", 0, 0, 0], ["Sb", "6c", 0, 0, 0.4265], ["Te", "6c", 0, 0, 0.132], ["Te", "6c", 0, 0, 0.2862]], "relaxed_in": "r²SCAN+rVV10", "starting_structure": "a calculated one from the Materials Project"}, "ground_state": {"method": "r²SCAN+rVV10", "program": "dft", "energy_above_hull_meV_per_atom": 7, "magnetic_order": "none"}, "notes_on_the_results": {"notes": ["The field's first k-mesh was too coarse, so HSE06's response is from a finer one.", "The numbers that follow are only as calculated, and are too unsure to count as results. The response to a field didn't converge with the k-points of our usual mesh, nor with those of a finer one.", "Electronic permittivity ε∞, with the ions held: 28.29 in the plane of a and b and 19.55 along c, with a mean of 25.37. Well below the gap and above the vibrations, the mean gives a refractive index of 5.037, and the birefringence is 0.897, with the lower index for a field along c.", "Born charges in e, as means over directions: Pb +5.76, Sb +7.20 (principal values +3.34, +9.13 and +9.13), Te1 −4.02 (principal values −5.46, −5.46 and −1.14), Te2 −6.06 (principal values −6.57, −6.57 and −5.04).", "Where the gap without exact exchange is narrow or closed, as it is here, HSE06's electronic permittivity can be far off.", "Spin–orbit coupling closes the gap in r²SCAN+rVV10, so these values, which leave it out, may be far off."]}, "run_times": {"this_property": ["HSE06 single point (7 atoms, 49 k-points): 18 s on 16 vCPUs (Intel Xeon).", "HSE06 DFPT permittivity and Born charges with their ground state, 2 runs (7 atoms): 17 min (49 k-points) and 41 min (128 k-points) on 32 vCPUs (Intel Xeon).", "Together these used 31 vCPU-hours."]}}